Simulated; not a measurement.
{"formula": "Na2PdH6", "space_group": "Fm-3m", "property": "orbital make-up of the electronic states", "method": {"name": "r²SCAN, with Löwdin's projections of the states", "program": "our DFT code", "known_error": "In our tests on 61 crystals, our DFT code and VASP agreed within 0.05 eV on a centre and 1 point on a share nine times in ten, but another choice of orbitals often changes a share by 10 to 60% of itself, and typically moves a centre by 0.1 eV, or by 0.3 for an early metal's d and 0.7 for a metal's p."}, "notes": ["Our DFT code projects the states on free atoms' orbitals, made orthogonal by Löwdin's method, and our own script averages over energy, so counts and shares are approximate.", "A shell's centre is the mean energy of the middle 80% of its filled states, over all its element's atoms, and its marks are the means around their 10% and 90% points. Its count includes its share of the bonds, so a formally empty shell has one too.", "Energies are from the valence-band top, and states are counted down to −12 eV. A shell may have gaps between its marks, so its centre is a mean and needn't be a level. Weight in a distant band can pull a mark far out, and the centre too.", "The shares of the highest filled and the lowest empty state are means over any states that are degenerate with them. Those within 0.3 eV can differ, since a flatter band nearby can outweigh that state.", "The rest of the states lies in shells that aren't named, such as most elements' outer s, or in no orbital, as between the atoms. Most metals' empty p shells aren't projected on, so their neighbours' counts and shares take in part of that weight.", "The remaining notes are on the crystal's structure and ground state.", "The gap in r²SCAN is typically 20 to 30% too narrow, by our tests."], "values": {"filled_shells": {"Pd 4d": {"electrons_per_atom": 9.0, "centre_eV": -2.61, "lower_mark_eV": -4.5, "upper_mark_eV": -1.8}, "H 1s": {"electrons_per_atom": 1.3, "centre_eV": -1.74, "lower_mark_eV": -4.6, "upper_mark_eV": -0.2}}, "shares_within_0.3_eV_of_the_valence_band_top_percent": {"H 1s": 96, "the rest": 4}, "shares_within_0.3_eV_of_the_conduction_band_bottom_percent": {"H 1s": 66, "Pd 4d": 21, "the rest": 13}, "shares_of_the_highest_filled_state_percent": {"H 1s": 96, "the rest": 4}, "shares_of_the_lowest_empty_state_percent": {"H 1s": 66, "Pd 4d": 22, "the rest": 12}}, "structure": {"cell": {"a": 7.268}, "sites": [["Na", "8c", 0.25, 0.25, 0.25], ["Pd", "4a", 0, 0, 0], ["H", "24e", 0.2233, 0, 0]], "relaxed_in": "r²SCAN", "starting_structure": "a calculated one from the Alexandria database"}, "ground_state": {"method": "r²SCAN", "program": "our DFT code", "energy_above_hull_meV_per_atom": 0, "magnetic_order": "none"}, "run_times": {"this_property": ["Our DFT code, r²SCAN single point with density of states (9 atoms, 6×6×6 k-mesh, 13×13×13 k-mesh for the density of states): 14 s on 4 vCPUs (Intel Xeon)."]}}